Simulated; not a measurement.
{"series": "The size of W on a site of Ni in metals", "what_changes": "the host", "about": "These values are gathered from the members' own records, and the series may have further members that aren't given here. A pair of members is compared in the methods that have both. The methods disagree on it if two put it in opposite orders, each by more than any stated margin, and it's otherwise too close to tell if one is within that margin. Signs are counted likewise. A percentage is null where the mean size is within the margin. Agreement between methods doesn't show that they're right.", "quantities": [{"quantity": "the relaxation volume, in Å³", "methods_and_checks": ["Plane-wave PAW DFT, from supercells' stresses, with each method on its own lattice. On about 4×4×4 k-points the main method (PBEsol, or RPBE in Fe, Co and Ni) missed 63 measured volumes of solutes and vacancies in elemental metals by just over 25% of their mean size on average, with every clear sign right, which narrowly fails a mark that was set beforehand. It was worst in iron and for both vacancies that were checked, whose contractions came out about twice the measured ones. No compound was checked. The series' departures from straight lines depend on the k-mesh, and are unsure."], "members": [{"member": "B2 NiAl", "PBEsol": 8.7, "r²SCAN": 8.9, "RPBE": 8.9}, {"member": "fluorite-type NiSi2", "PBEsol": 7.9, "r²SCAN": 8.9, "RPBE": 8.0}, {"member": "orthorhombic NiSi", "PBEsol": 9.3, "r²SCAN": 9.5, "RPBE": 9.2}], "agreement": {"margin": 0.7, "all methods": {"on_each_member's_sign": {"agree": 3, "disagree": 0}, "on_each_pair's_order": {"agree": 0, "disagree": 0, "too_close_to_tell": 3}}, "r²SCAN against PBEsol": {"on_each_member's_sign": {"agree": 3, "disagree": 0}, "on_each_pair's_order": {"agree": 0, "disagree": 0, "too_close_to_tell": 3}, "mean_difference": 0.467, "mean_absolute_difference_as_percent_of_the_mean_size": 5.4, "mean_absolute_difference_in_changes_between_members_as_percent_of_their_mean_size": 57.1}, "RPBE against PBEsol": {"on_each_member's_sign": {"agree": 3, "disagree": 0}, "on_each_pair's_order": {"agree": 2, "disagree": 0, "too_close_to_tell": 1}, "mean_difference": 0.0667, "mean_absolute_difference_as_percent_of_the_mean_size": 1.5, "mean_absolute_difference_in_changes_between_members_as_percent_of_their_mean_size": 21.4}}}]}